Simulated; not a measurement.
{"formula": "TlBa2LaCu2O7", "space_group": "Pmm2", "property": "orbital make-up of the electronic states", "method": {"name": "r²SCAN+U (U = 3 eV on Cu), with Löwdin's projections of the states", "program": "our DFT code", "known_error": "In our tests on eleven compounds of Cr to Ni, VASP's U, which acts on other orbitals than our DFT code's, gave the d states 1 to 9 points more of the valence edge, in one made the lowest empty state another band's, and moved the d states' centre up by up to 0.4 eV and the anion's p down by up to 0.6 in the five where those were compared, while another choice of orbitals often changes a share by 10 to 60% of itself."}, "notes": ["Our DFT code projects the states on free atoms' orbitals, made orthogonal by Löwdin's method, and our own script averages over energy, so counts and shares are approximate.", "A shell's centre is the mean energy of the middle 80% of its filled states, over all its element's atoms, and its marks are the means around their 10% and 90% points. Its count includes its share of the bonds, so a formally empty shell has one too.", "What a shell has below the lowest energy that is counted, as in the 2s bands of N, O and F, is left out, so its count can be short.", "Energies are from the valence-band top, and states are counted down to −12 eV, or −17 for Tl 6s and Ba 5p. A shell may have gaps between its marks, so its centre is a mean and needn't be a level. Weight in a distant band can pull a mark far out, and the centre too.", "The U lowers the filled states of the shell that it acts on and raises the empty ones, so these figures depend on its size.", "The shares of the highest filled and the lowest empty state are means over any states that are degenerate with them. Those within 0.3 eV can differ, since a flatter band nearby can outweigh that state.", "The rest of the states lies in shells that aren't named, such as most elements' outer s, or in no orbital, as between the atoms. Most metals' empty p shells aren't projected on, so their neighbours' counts and shares take in part of that weight.", "The empty d shell of Ba is projected on for the shares, and not for the counts.", "The d shells of Ba and La are wide enough to take in part of the neighbours' states, so their weight in the filled states can be too high.", "The f shell of La is empty in the free atom, so its count is mixed in from other states, and its weight in the filled states depends much on the projection.", "These states are calculated without spin–orbit coupling, which would split Ba 5p and Tl 6p.", "The remaining notes are on the crystal's structure and ground state.", "In our tests on ten oxides and oxychlorides of divalent Cu, the gap in r²SCAN with a U missed measured ones by 0.4 eV on average, and was from 1.0 too narrow to 0.4 too wide.", "r²SCAN+U can choose the wrong magnetic order, or give one to a crystal that really has none.", "Where Cu is beyond divalent, the gap and the moments can be false: r²SCAN with a U gave both to LaCuO₃, whose films are paramagnetic metals (Wang et al., arXiv:2504.07369, 2025)."], "caution": "The crystal's structure or ground state is in some doubt; see the notes after the results.", "values": {"filled_shells": {"Tl 6s": {"electrons_per_atom": 1.0, "centre_eV": -5.04, "lower_mark_eV": -6.0, "upper_mark_eV": -3.6}, "Tl 6p": {"electrons_per_atom": 0.8, "centre_eV": -2.18, "lower_mark_eV": -6.2, "upper_mark_eV": -1.1}, "Ba 5p": {"electrons_per_atom": 5.9, "centre_eV": -10.54, "lower_mark_eV": -11.0, "upper_mark_eV": -9.2}, "La 5d": {"electrons_per_atom": 1.2, "centre_eV": -2.83, "lower_mark_eV": -5.2, "upper_mark_eV": -1.3}, "La 4f": {"electrons_per_atom": 0.3, "centre_eV": -1.58, "lower_mark_eV": -4.3, "upper_mark_eV": -0.6}, "Cu 3d": {"electrons_per_atom": 9.2, "centre_eV": -3.69, "lower_mark_eV": -5.2, "upper_mark_eV": -1.5}, "O 2p": {"electrons_per_atom": 5.1, "centre_eV": -1.84, "lower_mark_eV": -4.8, "upper_mark_eV": -0.5}}, "shares_within_0.3_eV_of_the_valence_band_top_percent": {"O 2p": 82, "Cu 3d": 10, "Ba 5d": 1, "Tl 6p": 1, "the rest": 6}, "shares_within_0.3_eV_of_the_conduction_band_bottom_percent": {"Cu 3d": 66, "O 2p": 19, "La 4f": 1, "La 5d": 1, "the rest": 14}, "shares_of_the_highest_filled_state_percent": {"O 2p": 76, "Cu 3d": 20, "La 4f": 1, "La 5d": 1, "the rest": 3}, "shares_of_the_lowest_empty_state_percent": {"Cu 3d": 68, "O 2p": 15, "La 4f": 1, "La 5d": 1, "the rest": 15}}, "structure": {"cell": {"a": 3.916, "b": 12.624, "c": 3.944}, "sites": [["Tl", "1a", 0, 0, 0], ["Ba", "2h", 0.5, 0.2043, 0.4399], ["La", "1d", 0.5, 0.5, 0.4404], ["Cu", "2g", 0, 0.3588, 0.9398], ["O", "1c", 0.5, 0, 0.3187], ["O", "2g", 0, 0.1652, 0.9215], ["O", "2g", 0, 0.3749, 0.4397], ["O", "2h", 0.5, 0.3757, 0.9414]], "relaxed_in": "r²SCAN+U (U = 3 eV on Cu)", "starting_structure": "a calculated one from the Materials Project"}, "ground_state": {"method": "r²SCAN+U", "program": "our DFT code", "energy_above_hull_meV_per_atom": 0, "magnetic_order": "antiferromagnetic"}, "notes_on_the_results": {"notes": ["The highest energy at which Ba 5p holds most of the states is −10.25 eV, with no empty range between that and the next filled states.", "The remaining notes are on the crystal's structure and ground state.", "The electrons with a U may settle in several states, and this is the lowest that a search found in this cell."]}, "run_times": {"this_property": ["Our DFT code, r²SCAN+U single point with density of states, 2 runs (26 atoms, 75 k-points, 500-point k-mesh for the density of states, spin-polarised): 5.8 to 6.1 min each on 16 vCPUs (Intel Xeon).", "Of these, the runs added for the analysis of the shells (methods run: r²SCAN+U) used 93 vCPU-minutes.", "Of these, the runs added for the analysis of the band edges (methods run: r²SCAN+U) used 98 vCPU-minutes.", "A calculation may also rest on runs that weren't added for it."]}}